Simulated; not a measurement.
{"formula": "Mn3SnN", "space_group": "Pm-3m", "property": "dilute substitutional solute", "of": {"solute": "Ir"}, "method": {"name": "r²SCAN supercell, relaxed in a fixed cell and corrected for its strain", "program": "dft", "known_error": "In pure non-magnetic metals, plain r²SCAN missed 22 measured heats of solution by 0.13 eV on average and up to 0.5, 32 changes of volume by 0.6 Å³ and up to 3.8, with transition metals' the worst, and 18 bindings with a vacancy by 0.07 eV and up to 0.2, and all three heats at saturation were 0.3 to 0.7 eV too high; no compound was checked; no magnet was checked in this functional."}, "notes": ["One atom of Ir took the place of one of Sn or Mn or N in an antiferromagnetic supercell of 60 atoms that repeats every 10.0 Å, and the atoms were relaxed in the fixed cell. Each of three unlike sites was calculated.", "The values leave out spin–orbit coupling.", "The remaining notes are on the crystal's structure and ground state.", "A non-collinear magnetic order, of which none was calculated, may be lower.", "r²SCAN can give a metal moments that are too large, or that the real one lacks, and can choose the wrong order.", "r²SCAN's large moments on Mn made several metals' volumes over 5% too large in our tests."], "caution": "Some of these results are doubtful; see the notes after them.", "values": {"replaces": "Sn", "heat_of_solution_from_its_element_eV": -0.09, "chemical_potential_of_the_replaced_atom_for_that_heat_from_its_element_eV": -0.14, "heat_of_solution_at_saturation_eV": 1.12, "change_of_volume_Å3_per_solute_atom": -8.4}, "structure": {"cell": {"a": 4.087}, "sites": [["Mn", "3c", 0, 0.5, 0.5], ["Sn", "1a", 0, 0, 0], ["N", "1b", 0.5, 0.5, 0.5]], "relaxed_in": "r²SCAN", "starting_structure": "a measured one from the Crystallography Open Database"}, "ground_state": {"method": "r²SCAN", "program": "dft", "energy_above_hull_meV_per_atom": 0, "magnetic_order": "antiferromagnetic", "kind_of_order_is_decided_in_this_method": false}, "notes_on_the_results": {"notes": ["Its heat of solution on Sn is −0.09 eV, counted from fcc Ir (space group Fm-3m), so dissolving it gives off heat. That is for the growth of the host that favours the solute most, with a chemical potential, counted from the element at 0 K, of −0.14 eV for Sn, in equilibrium with solid Mn₃N₂ from the Materials Project and solid Mn₄N from the Materials Project. The heat would be 0.98 eV on Mn and 1.86 eV on N, in the growth that favours each. So those differences needn't be site preferences. The Ir prefers the site of Sn to that of Mn by 1.16 eV where the host is grown poorest in Sn or N, and the site of Sn to that of Mn by 0.93 eV where it is poorest in Mn. At saturation the heat on Sn is 1.12 eV, with chemical potentials, counted from the elements at 0 K, of −1.06 eV for Ir and 0.00 eV for Sn, in equilibrium with elemental Sn, solid Mn₃N₂ from the Materials Project and solid Mn₃Ir (structure by analogy). That heat depends on how stable solid Mn₃Ir really is, for which only a predicted structure was used. The higher the heat at saturation, the less dissolves.", "With the Ir on Sn, relaxing moves the nearest atoms: 12 Mn by 0.08 Å inwards on average. The Ir stays on the site, and as nearest neighbours has 12 Mn at 2.81 Å. By the cell's stress and the host's bulk modulus, each atom of Ir would shrink the crystal by 8.4 Å³, or 61% of a mean atom's volume. For the fixed cell's strain, 0.02 eV has been taken off its energy there. For a large misfit, larger cells changed the heats by up to 0.2 eV in our three tests, and may change them by more. The Ir itself has next to no moment. The cell has a net moment of 0.20 μB.", "On Mn the Ir would change the volume by +1.4 Å³, has a moment of 0.11 μB, and has 2 N at 2.14 Å. On N it would change the volume by +41.1 Å³, ends 0.53 Å off the site, has next to no moment, and has 6 Mn at 2.28 to 2.53 Å.", "No site between the atoms was calculated. Each cell was relaxed again after the Ir had been pushed 0.3 Å off its place, so that no symmetry could hold it. That lowered the cell's energy by 0.14 eV for the lone Ir on N, and the results above are for that form. A lower form may still have been missed. Zero-point motion and the entropy of vibrations are left out.", "The remaining notes are on the crystal's structure and ground state.", "The magnetic order is undecided, since the lowest states are too close to rank with confidence.", "In its magnetic order, a distortion strains the crystal by up to 2.7%, which is averaged out in the structure that is given."]}, "run_times": {"this_property": ["Choice of a supercell: 2 s on 16 vCPUs (AMD EPYC).", "r²SCAN single point, 15 runs (spin-polarised): from 50 s (60 atoms, 3×3×3 k-mesh) to 10 min (60 atoms, 210 k-points) on 16 vCPUs, summing to 47 min.", "r²SCAN relaxation in a fixed cell, 10 runs (60 atoms, 3×3×3 k-mesh, spin-polarised): from 66 s (4 steps) to 5.1 min (8 steps) on 16 vCPUs (AMD EPYC), summing to 27 min.", "Together these used 20 vCPU-hours.", "Its runs, timed or not, include those on the perfect crystal, but not any shared ones behind its elements' energies and its competing phases."]}}